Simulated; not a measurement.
{"formula": "K(O2)4", "space_group": "P1", "property": "relaxed structure and formation energy", "method": {"name": "r²SCAN+rVV10", "program": "dft", "known_error": "On layered crystals in our tests, it missed measured formation enthalpies by 0.08 eV per atom and volumes by 1.9% on average. Its competing phases and elements may have used any of our builds. Put on one zero, their energies agreed within 0.13 meV per atom in nine of ten, but about one magnetic run in fifty ended in another state."}, "notes": ["DFT took every step of the relaxation. No distortion of lower symmetry was looked for, except any that an order of spins or orbitals brings, so the crystal may be unstable against one.", "The hull is built from a list of measured and predicted phases of these elements, in the same method. Most of those were relaxed by a learned potential and then loosely by DFT, which in a few left the potential's cell as it was.", "A label such as O1 counts that element's sites, in the structure's order.", "The formation energy is relative to bcc K and O₂ molecules.", "A non-collinear magnetic order, of which none was calculated, may be lower.", "Where the moments lie on non-metals, the gap in r²SCAN+rVV10 can be far narrower than a hybrid functional's.", "r²SCAN+rVV10 can choose the wrong magnetic order, or give one to a crystal that really has none."], "caution": "Some of these results are doubtful; see the notes after them.", "structure": {"cell": {"a": 5.247, "b": 5.478, "c": 5.48, "alpha": 90.36, "beta": 105.13, "gamma": 113.7}, "sites": [["K", "1a", 0, 0, 0], ["O", "1a", 0.0076, 0.5756, 0.2992], ["O", "1a", 0.1746, 0.4848, 0.4103], ["O", "1a", 0.2762, 0.0077, 0.6249], ["O", "1a", 0.4386, 0.9079, 0.7439], ["O", "1a", 0.5594, 0.1016, 0.2644], ["O", "1a", 0.7264, 0.005, 0.3822], ["O", "1a", 0.7428, 0.5084, 0.6662], ["O", "1a", 0.9191, 0.428, 0.7923]], "relaxed_in": "r²SCAN+rVV10", "before_relaxation": {"source": "a guess, made by putting other elements into another crystal's structure, and relaxing or resizing it with learned potentials", "space_group": "C2/m", "cell": {"a": 9.561, "b": 7.32, "c": 4.85, "beta": 112.83}, "sites": [["K", "2a", 0, 0, 0], ["O", "4i", 0.3177, 0, 0.3046], ["O", "4i", 0.3462, 0, 0.573], ["O", "8j", 0.015, 0.2924, 0.6353]]}}, "values": {"formation_energy_eV_per_atom": -0.365, "energy_above_hull_meV_per_atom": 17, "cohesive_energy_eV_per_atom": 3.0, "band_gap_eV": 0.25, "gap_is_direct": true, "least_direct_gap_eV": 0.25, "density_g_per_cm3": 2.01, "volume_Å3_per_atom": 15.35, "magnetic_order": "ferrimagnetic", "kind_of_order_is_decided_in_this_method": false, "net_moment_μB_per_formula_unit": 3.0, "dimensions_of_bonding": 2, "is_polar": true, "nearest_neighbours_Å": {"O–O": 1.21, "K–O": 2.73}, "neighbours": {"K": "13 O at 2.73 to 3.34 Å [1 more O at 3.53 Å]", "O1, O2, O6 and O7": "1 O at 1.21 to 1.24 Å and 1 K at 2.84 to 3.14 Å", "O3, O4, O5 and O8": "1 O at 1.23 to 1.24 Å and 1 K at 2.73 to 2.80 Å"}, "lowest_mixture_of_other_formulas": [{"formula": "K(O2)2", "space_group": "C2/m", "share_of_atoms": 0.556, "formation_energy_eV_per_atom": -0.633, "structure_is_from": "Alexandria"}, {"formula": "O2", "space_group": "C2/m", "share_of_atoms": 0.444, "formation_energy_eV_per_atom": -0.068, "structure_is_from": "the Materials Project"}], "energy_above_that_mixture_meV_per_atom": 17, "lower_form_from_a_second_start": {"space_group": "Cmmm", "cell": {"a": 4.23, "b": 14.551, "c": 4.156}, "sites": [["K", "2a", 0, 0, 0], ["O", "8n", 0, 0.1922, 0.3546], ["O", "8n", 0, 0.4127, 0.3489]]}}, "notes_on_the_results": {"notes": ["A second start reached a lower form with another magnetic state, so the kind of order isn't decided.", "The crystal's relaxation began in space group C2/m with 9 atoms in the primitive cell, and didn't keep that symmetry.", "The strongest bonds, judged by their lengths, form layers, and the shortest contact between those is O–O at 2.58 Å.", "Started from a learned potential's guess instead, DFT relaxes the crystal into another form, with space group Cmmm and 14.21 Å³ per atom, which is 14 meV per atom lower, and which the energy above the hull doesn't count. That form is antiferromagnetic, with moments of up to 0.51 μB within atomic spheres.", "Neighbours in that form: K has 12 O (8 at 2.86 and 4 at 3.16 Å) [8 more O at 3.66 Å]. O1 has 1 O at 1.21 Å and 1 K at 3.16 Å. O2 has 1 O at 1.26 Å and 2 K at 2.86 Å.", "In that form the strongest bonds, judged by their lengths, form layers, and the shortest contact between those is O–O at 2.70 Å.", "The other values and the later notes are of the crystal, and not of that form.", "Another structure of this formula, one built by analogy with a form of LiO₈, in space group Cm, lies 3 meV per atom above the crystal, which counts as a tie, and its volume is about 2% smaller.", "The band gap is direct, at the zone-boundary point k = (0, 0.5, 0). Both edges of the gap belong to the minority spin. The conduction bands are as low at a point near k = (0.03, 0.45, −0.11), to within 0.01 eV. Here k is in the reciprocal axes of the conventional cell."]}, "run_times": {"relaxation_and_ground_state": ["The learned potential PET-MAD, first guess at the structure, which DFT may not use (9 atoms): 28 s on 4 vCPUs (AMD EPYC).", "r²SCAN+rVV10 single point, 30 runs (9 atoms): from 6 s (96 k-points, light settings) to 34 s (80 k-points, spin-polarised) on 4 vCPUs (Intel Xeon), summing to 6.5 min.", "r²SCAN+rVV10 single point, 56 runs (spin-polarised): from 3 s (9 atoms, 160 k-points, light settings) to 20 s (18 atoms, 72 k-points, light settings) on 16 vCPUs, summing to 7.8 min.", "r²SCAN+rVV10 relaxation, 58 runs: from 4 s (9 atoms, 60 k-points, spin-polarised, 2 steps) to 3.5 min (9 atoms, 294 k-points, spin-polarised, 26 steps) on 16 vCPUs, summing to 36 min.", "r²SCAN+rVV10 relaxation, unconverged, 2 runs (18 atoms, spin-polarised): 2.0 min (144 k-points, 31 steps) and 2.6 min (120 k-points, 30 steps) on 16 vCPUs.", "r²SCAN+rVV10 single point (18 atoms, 48 k-points, spin-polarised): 37 s on 16 vCPUs (Intel Xeon).", "r²SCAN+rVV10 single point, 2 runs (9 atoms, 96 k-points, spin-polarised, light settings): 25 to 26 s each on 4 vCPUs (Intel Xeon).", "r²SCAN+rVV10 single point with band energies, 3 runs (9 atoms, 324 k-points, spin-polarised): from 18 s (bands at 467 k-points) to 24 s (bands at 83 k-points) on 16 vCPUs, summing to 63 s.", "Together these used 14 vCPU-hours."]}}